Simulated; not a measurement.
{"formula": "Y4RhTe3", "space_group": "P2/c", "property": "relaxed structure and formation energy", "method": {"name": "r²SCAN+rVV10", "program": "dft"}, "notes": ["A learned potential took the relaxation's first steps, and DFT finished it. No distortion of lower symmetry was looked for, except any that an order of spins or orbitals brings, so the crystal may be unstable against one.", "The values with spin–orbit coupling rest on a further run, with no atom moved. All the others leave it out.", "The hull is built from a list of measured and predicted phases of these elements, in the same method. Most of those were relaxed by a learned potential and then loosely by DFT, which in a few left the potential's cell as it was.", "In our tests the cohesive energies of 22 transition metals missed by 0.4 eV per atom on average, and a compound carries its elements' errors in proportion.", "The states at the Fermi level are averaged over about 0.1 eV.", "A label such as Y1 counts that element's sites, in the structure's order.", "The formation energy is relative to hcp Y (ferromagnetic in r²SCAN+rVV10, unlike the real metal; the moments lower that metal by about 40 meV per Y atom), fcc Rh and trigonal Te.", "Our list of phases has no other structure of this formula, so none was compared."], "values": {"formation_energy_eV_per_atom": -1.399, "energy_above_hull_meV_per_atom": 24, "cohesive_energy_eV_per_atom": 5.24, "band_gap_eV": 0.0, "states_at_fermi_level_per_eV_per_atom": 0.56, "unenhanced_sommerfeld_coefficient_mJ_per_K2_per_mol_of_atoms": 1.32, "density_g_per_cm3": 6.17, "volume_Å3_per_atom": 28.32, "magnetic_order": "none", "formation_energy_with_spin_orbit_eV_per_atom": -1.392, "band_gap_with_spin_orbit_eV": 0.0, "states_at_fermi_level_with_spin_orbit_per_eV_per_atom": 0.56, "dimensions_of_bonding": 3, "is_polar": false, "nearest_neighbours_Å": {"Y–Rh": 2.73, "Y–Te": 3.03}, "neighbours": {"Y1": "2 Rh at 2.78 and 2.82 Å and 4 Te at 3.07 to 3.32 Å", "Y2": "1 Rh at 2.73 Å and 5 Te at 3.03 to 3.37 Å", "Rh": "6 Y (2 at 2.73, 2 at 2.78 and 2 at 2.82 Å) [octahedron, angles 85 to 94°]", "Te1": "6 Y (2 at 3.08, 2 at 3.09 and 2 at 3.12 Å)", "Te2": "6 Y (2 at 3.05, 2 at 3.32 and 2 at 3.37 Å)", "Te3": "6 Y (2 at 3.03, 2 at 3.07 and 2 at 3.29 Å)"}, "shortest_distances_of_other_pairs_Å": {"Y–Y": 3.79}, "lowest_mixture_of_other_formulas": [{"formula": "Y6RhTe5", "space_group": "C2/m", "share_of_atoms": 0.9, "formation_energy_eV_per_atom": -1.486, "structure_is_by_analogy": true}, {"formula": "YRh", "space_group": "Pm-3m", "share_of_atoms": 0.1, "formation_energy_eV_per_atom": -0.863, "structure_is_from": "the Materials Project"}], "energy_above_that_mixture_meV_per_atom": 24}, "structure": {"cell": {"a": 7.638, "b": 8.641, "c": 7.263, "beta": 109.05}, "sites": [["Y", "4g", 0.215, 0.1115, 0.0057], ["Y", "4g", 0.2259, 0.3375, 0.4706], ["Rh", "2e", 0, 0.1143, 0.25], ["Te", "2e", 0, 0.6152, 0.25], ["Te", "2f", 0.5, 0.3875, 0.25], ["Te", "2f", 0.5, 0.8777, 0.25]], "relaxed_in": "r²SCAN+rVV10", "before_relaxation": {"source": "a calculated one from the Alexandria database", "space_group": "P2/c", "cell": {"a": 7.681, "b": 8.699, "c": 7.314, "beta": 109.05}, "sites": [["Y", "4g", 0.2154, 0.1127, 0.0066], ["Y", "4g", 0.2263, 0.3381, 0.4708], ["Rh", "2e", 0, 0.1134, 0.25], ["Te", "2e", 0, 0.6153, 0.25], ["Te", "2f", 0.5, 0.3878, 0.25], ["Te", "2f", 0.5, 0.878, 0.25]]}}, "notes_on_the_results": {"notes": ["Through its 4 Te, Y1 shares edges with 5 Y, and corners with 10 Y (Y–Te–Y 75 to 177°). Through its 5 Te, Y2 shares edges with 8 Y, and corners with 9 Y (Y–Te–Y 75 to 175°). That count leaves out Rh.", "The relaxed crystal is itself among the listed phases, one from Alexandria.", "No lower state came from starting with parallel or opposed spins. The first, coarse run had moments, which died in the relaxation."], "on_the_method": {"known_error": "On compounds with a large volume per atom in our tests, it missed measured formation enthalpies by 0.06 eV per atom and volumes by 1.7% on average. Its competing phases and elements may have used any of our builds. Put on one zero, their energies agreed within 0.13 meV per atom in nine of ten, but about one magnetic run in fifty ended in another state."}}, "run_times": {"relaxation_and_ground_state": ["The learned potential PET-MAD, first guess at the structure, which DFT may not use (16 atoms): 14 s on 4 vCPUs (AMD EPYC).", "r²SCAN+rVV10 single point, 11 runs (16 atoms): from 5 s (72 k-points, light settings) to 86 s (72 k-points, spin-polarised, light settings) on 16 vCPUs, summing to 5.4 min.", "r²SCAN+rVV10 relaxation, 2 runs (16 atoms, 90 k-points, spin-polarised, 6 steps): 1.9 to 2.0 min each on 16 vCPUs (Intel Xeon).", "r²SCAN+rVV10 single point with band energies (16 atoms, 120 k-points, bands at 171 k-points): 38 s on 16 vCPUs (Intel Xeon).", "r²SCAN+rVV10 single point with density of states (16 atoms, 40 k-points, 320-point k-mesh for the density of states): 10 s on 16 vCPUs (AMD EPYC).", "r²SCAN+rVV10+SOC single point with density of states (16 atoms, 40 k-points, 320-point k-mesh for the density of states): 92 s on 16 vCPUs (Intel Xeon).", "Together these used 3.1 vCPU-hours."]}}